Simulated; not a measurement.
{"step": "PtF6* → PtF5* + F*", "covered_by": "N(CH3)2*, 6 in the cell, or 3.8 a nm²", "face": "PtSi(011)", "about": "Part of a network of reactions for the thermal atomic layer deposition of PtSi on itself. The slab was cut from the crystal at rev-vdW-DF2's lattice (a = 5.657, b = 3.626, c = 5.967 Å), and is 8.2 Å thick, with its lowest 50% of atoms held and Si outermost. In rev-vdW-DF2 it had the lowest surface energy of 37 endings of 9 low-index faces that aren't polar, each in its smallest cell, at chemical potentials midway between those of the film's equilibria with its two neighbouring solids. In rev-vdW-DF2's tests of this slab with Cl, CO and an adatom, a finer k-mesh than the energies' moved an energy of adsorption by up to 0.02 eV (1.4%), and more held layers by 0.11 eV (9.7%), where the percentages are of those energies' mean size.", "method": "Plane-wave PAW DFT in our DFT code. rev-vdW-DF2 made the structures and vibrations, from starts that learned potentials proposed, and r²SCAN+rVV10, optB88-vdW and RPBE are single points on those structures. optB88-vdW is close kin to rev-vdW-DF2, so their agreement shows little. RPBE has no dispersion, so it binds large fragments too weakly, to the slab and to each other. A star marks what is adsorbed. Energies are electronic, with no zero-point energy unless they say so. PET-MAD ran with D3 dispersion. The slab is Pt48Si48, with its lowest 48 atoms held, in a cell of 1.58 nm² by 27.5 Å, with a dipole correction. Its k-mesh is 2×2 shifted for structures and 2×2 shifted for energies, which are extrapolated from a Gaussian smearing of 0.2 eV. Each energy had a search for lower electronic states. rev-vdW-DF2's also tested for a magnet, and the other methods have spin only where it found one. In a bond or a structure the slab's atoms are marked (s) and the layer's (l), and z is from the slab's highest atom under the layer alone. Atoms count as bonded within 1.22 times the sum of their covalent radii plus 0.1 Å, and hollows of different stacking aren't told apart. Wavenumbers are with the slab held still, so by the reduced mass the stretch of a bond to one of its atoms is too low, by up to about half where that atom is much the lighter. The layer is held still too, so the stretch of a heavy atom's bond to one of its light atoms can be several times too low. The layer's copies are spectators, and whatever the equation names is added to them. Every structure has that same count, which stay whole on the slab but are arranged anew, and its energy is taken against the layer alone, as its own search arranged it, which needn't be the lowest way. What is added can squeeze the spectators into the rest of a small cell, which can cost more than on a wide face at this coverage. Only a metal atom that is added, bare or in a complex, may bond to spectators, and not if one of its ligands is their like. Any other bond to one counts as another species, and so as another step. Whether such a layer would form, or last at a process's temperature, isn't tested here. Each reactant and product is at its lowest found, in a cell of its own with the whole layer. But PtF6* was sought by landing the free molecule, so a lower form may lie behind a barrier. A path may pass through such a form, and the values still count from the given one.", "the_layer_alone_in_rev-vdW-DF2": {"copies_by_their_bonds": {"N to 1 Si": 6}}, "search": "The learned potential PET-MAD began 18 scans and 40 guesses with the bonds half made, tried tops in 112 further arrangements of the spectators, and refined the lowest. DFT tried 3 of its lowest paths, and a lower one may exist. Moves between sites, of the spectators too, are taken to be faster than the step.", "known_errors": ["Against 15 barriers of small molecules on Ru, Rh, Ir and NiAl, derived from measurements (three are those of functionals that match molecular beams, one of them RPBE), the mean absolute error was 0.41 eV (46% of the mean size) in rev-vdW-DF2, 0.50 (55%) in r²SCAN+rVV10, 0.35 (39%) in optB88-vdW and 0.16 (18%) in RPBE. On average rev-vdW-DF2 put the 7 from the gas 0.56 eV (77%) too low, the 5 splittings on the surface 0.29 eV (31%) too low and the 3 recombinations 0.28 eV (22%) too high. In rev-vdW-DF2, 29 differences between them of over 0.2 eV (0.87 on average) were 58% off, and 86% had the right sign. So rev-vdW-DF2 missed our pass mark (0.2 eV and 25%, with differences under 50% off and 85% right in sign). RPBE met it. Trends between faces are barely tested. No measured case had a halogen, a precursor or a large ligand, or was on Mo or a silicide.", "In all 26 whole reactions that were checked against tabulated enthalpies (of metal halides, carbonyls and RuO₄), all four methods put the way from the gaseous precursor to the film too far uphill, by a mean 1.6 to 1.9 eV a molecule (47% to 57% of the mean size). Their spread doesn't show this error, and how it's shared among the steps is unknown.", "That check is of clean faces. Among spectators only two values were checked, water's binding among O on Ru and CO's barrier to burning among O on Rh (with 0.44 of a layer, against the measured 0.5), and the mean absolute error was 0.18 eV (20% of the mean size) in rev-vdW-DF2, 0.33 (37%) in r²SCAN+rVV10, 0.18 (21%) in optB88-vdW and 0.27 (30%) in RPBE. These are too few for a pass.", "A lower arrangement may exist. A fragment that is no step's reactant has seldom had such a start.", "Of 161 random states and tops on covered faces, a search twice as long from another seed found one lower by over 0.1 eV for 29 (18%), by 1.12 eV at most, and only a higher one for 25. It found one for 1 of the 2 that had none.", "In 14 random cases with no spin in the narrower cells, VASP's r²SCAN+rVV10 gave the saddles' heights over their two ends within 0.008 eV of this program's on average (1.0% of their mean size), and 0.04 eV at worst."], "outcome": "On the lowest proposed path DFT found no saddle, and its start relaxed straight to the products. The top is no stationary point: DFT relaxed it with its reacting coordinates held where PET-MAD's path was highest, and with springs on any other bond within the adsorbate that was about to part.", "in_rev-vdW-DF2": {"apart": {"PtF6*": "it lies clear of the slab"}, "along_the_path": {"top": {"eV_against_the_top_on_the_structures_mesh": 0.0, "parting_Pt1–F7_Å": 2.43, "bonded": "F to 1 Si (×2)"}, "after": {"eV_against_the_top_on_the_structures_mesh": -1.32, "parting_Pt1–F7_Å": 3.81, "bonded": "F to 1 Si (×2)"}}, "at_the_top": {"bonds_to_the_slab_Å": {"F3–Si(s)": [1.66], "F7–Si(s)": [1.65]}, "own_bonds_Å": {"Pt1–F2": 1.94, "Pt1–F3": 2.25, "Pt1–F4": 1.96, "Pt1–F5": 2.01, "Pt1–F6": 2.01}, "bader_charge_e": -2.44, "bader_charges_e": {"Pt1": 1.56, "F2": -0.58, "F3": -0.82, "F4": -0.56, "F5": -0.57, "F6": -0.63, "F7": -0.84}, "work_function_eV": {"the_layer_alone": 3.67, "with_it": 5.13}, "moment_of_the_cell_μB": 0.77, "wavenumbers_cm-1": "70i 35 41 65 73 104 122 141 164 169 181 195 218 258 262 421 471 484 538 548 573", "to_the_nearest_spectators_Å": ["F4–H(l) 2.11", "F5–H(l) 2.57", "F6–C(l) 2.84"], "structure_Å": "Pt1 0.00 0.00 2.73; F2 -1.06 1.08 3.94; F3 0.53 1.76 1.45; F4 -0.62 -1.63 3.62; F5 1.75 0.65 3.47; F6 1.04 -1.00 1.33; F7 -2.01 -0.57 1.48; Si(s) 0.55 1.80 -0.21; Si(s) -1.95 -0.80 -0.15; H(l) -2.30 -2.76 3.03; H(l) 3.55 -0.42 1.97; C(l) 1.49 -3.56 2.45"}}, "notes": ["PtF6* is bound differently on the clean face (F to 1 Si (×2)), so the two faces' values are of unlike states.", "Past the top further bonds part, to give PtF4* + 2 F*, so the path doesn't end at the equation's products.", "Where a top lies below the reactants or the products, the barrier is only the rise to the higher of those."], "doubts": ["The barrier to getting through the layer from the gas has no estimate here, and may be what limits this step.", "Some of these results are doubtful; see the notes after them."], "notes_on_the_results": {"doubts": ["PtF6* has no bond to the surface, but a Bader charge of -1.36 e in rev-vdW-DF2. The energy of such a transfer of charge depends on the cell's area, and these functionals tend to overstate it.", "In rev-vdW-DF2 5 of 6 starts of PtF6* didn't stay as they were. The lowest of those became PtF4* + 2 F*, 5.18 eV below the given state, which may be short-lived.", "In rev-vdW-DF2 1 of 4 starts of PtF6* on the clean face didn't stay as they were. The lowest of those became Pt* + 6 F*, 9.68 eV below the given state, which may be short-lived.", "On PET-MAD 42 of 112 starts of PtF6* on the clean face broke up, so it may split as it lands. Its state is only the lowest that stayed whole."]}, "run_times": ["a search for a fragment's layers with the learned potential PET-MAD (204 atoms): 10,237 s on 16 vCPUs (AMD EPYC).", "anneals by molecular dynamics, and relaxations with a learned potential, and not DFT (150 atoms): 107 s on one shared H100.", "relaxations with a learned potential, and not DFT (150 atoms): 2 s on one shared H100.", "rev-vdW-DF2 relaxation of a slab in our DFT code, 4 runs (150 atoms): 152 to 258 s each on 16 vCPUs (AMD EPYC).", "rev-vdW-DF2 single point on a slab in our DFT code, with a search for lower electronic states, 4 runs (150 to 157 atoms): 87 to 1,081 s each on 16 vCPUs (AMD EPYC, Intel Xeon).", "a search for a fragment's poses with the learned potential PET-MAD (103 atoms): 960 s on 16 vCPUs (AMD EPYC).", "a search for a step's saddles with the learned potential PET-MAD, 2 runs (103 to 157 atoms): 2,039 to 2,629 s each on 16 vCPUs (AMD EPYC, Intel Xeon).", "a search for a fragment's poses among spectators with the learned potential PET-MAD (157 atoms): 1,591 s on 16 vCPUs (Intel Xeon).", "rev-vdW-DF2 search for a saddle and its ends in our DFT code, with the learned potential PET-MAD choosing the steps (157 atoms): 2,858 s on 16 vCPUs (AMD EPYC).", "r²SCAN+rVV10 single point on a slab in our DFT code, with a search for lower electronic states, 2 runs (150 to 157 atoms): 227 to 936 s each on 16 vCPUs (AMD EPYC).", "optB88-vdW single point on a slab in our DFT code, with a search for lower electronic states, 2 runs (150 to 157 atoms): 71 to 321 s each on 16 vCPUs (AMD EPYC, Intel Xeon).", "RPBE single point on a slab in our DFT code, with a search for lower electronic states, 2 runs (150 to 157 atoms): 121 to 754 s each on 16 vCPUs (Intel Xeon).", "rev-vdW-DF2 force constants of an adsorbate by finite differences in our DFT code, 2 runs (157 atoms): 829 to 1,036 s each on 16 vCPUs (AMD EPYC)."]}